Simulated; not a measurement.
{"formula": "UO2I", "space_group": "Cmcm", "property": "relaxed structure and formation energy", "method": {"name": "r²SCAN+rVV10", "program": "dft", "known_error": "On compounds of Pa to Cm in our tests, with or without rVV10, it missed over 50 measured formation enthalpies by 0.07 to 0.08 eV per atom and 147 volumes by 2.2% on average. Its competing phases and elements may have used any of our builds. Put on one zero, their energies agreed within 0.13 meV per atom in nine of ten, but about one magnetic run in fifty ended in another state."}, "notes": ["A learned potential took the relaxation's first steps, and DFT finished it. No distortion of lower symmetry was looked for, except any that an order of spins or orbitals brings, so the crystal may be unstable against one.", "The values with spin–orbit coupling rest on a further run, with no atom moved and the spins started along c. All the others leave it out. With Pa to Cm we haven't tested the coupling's effect on the formation energy against measurement, and it can differ much between functionals and between programs.", "The hull is built from a list of measured and predicted phases of these elements, in the same method. Most of those were relaxed by a learned potential and then loosely by DFT, which in a few left the potential's cell as it was.", "In our tests the cohesive energies of Th to Cm missed by up to 1 eV per atom.", "A label such as O1 counts that element's sites, in the structure's order.", "The formation energy is relative to α-U, O₂ molecules and solid I₂.", "Our list of phases has no other structure of this formula, so none was compared.", "A partly filled 5f shell has several states in r²SCAN, and a calculation can end in one that is up to 0.1 eV per atom above the lowest, with another gap and another ranking of the magnetic orders.", "The moments on uranium are the spins alone, without the orbital moment, which opposes the spin and is usually as large or larger. The real moments on uranium, and their order, may be quite different, or they may vanish.", "Uranium has no stable isotope, so this crystal is radioactive.", "With spin–orbit coupling a gap in r²SCAN+rVV10 is usually too narrow, so it needn't be nearer the real one than the gap without.", "r²SCAN+rVV10 can choose the wrong magnetic order, or give one to a crystal that really has none."], "structure": {"cell": {"a": 4.123, "b": 21.854, "c": 4.074}, "sites": [["U", "4c", 0, 0.0701, 0.25], ["O", "4c", 0, 0.5701, 0.25], ["O", "4c", 0, 0.9665, 0.25], ["I", "4c", 0, 0.8188, 0.25]], "relaxed_in": "r²SCAN+rVV10", "before_relaxation": {"source": "a guess, made by putting other elements into another crystal's structure, and relaxing or resizing it with learned potentials", "space_group": "Cmcm", "cell": {"a": 4.125, "b": 23.206, "c": 4.067}, "sites": [["U", "4c", 0, 0.067, 0.25], ["O", "4c", 0, 0.5669, 0.25], ["O", "4c", 0, 0.9678, 0.25], ["I", "4c", 0, 0.828, 0.25]]}}, "values": {"formation_energy_eV_per_atom": -2.81, "energy_above_hull_meV_per_atom": 0, "cohesive_energy_eV_per_atom": 6.1, "band_gap_eV": 0.76, "gap_is_direct": false, "least_direct_gap_eV": 0.79, "density_g_per_cm3": 7.18, "volume_Å3_per_atom": 22.94, "magnetic_order": "antiferromagnetic", "kind_of_order_is_decided_in_this_method": true, "net_moment_μB_per_formula_unit": 0.0, "formation_energy_with_spin_orbit_eV_per_atom": -2.845, "band_gap_with_spin_orbit_eV": 0.6, "dimensions_of_bonding": 2, "is_polar": false, "nearest_neighbours_Å": {"U–O": 2.06, "U–I": 3.17}, "neighbours": {"U": "5 O (2 at 2.06, 2 at 2.19 and 1 at 2.26 Å) and 2 I at 3.17 Å [UO₅I₂ pentagonal bipyramid]", "O1": "2 U at 2.06 Å (180° apart)", "O2": "3 U (2 at 2.19 and 1 at 2.26 Å)", "I": "2 U at 3.17 Å (80° apart)"}, "shortest_distances_of_other_pairs_Å": {"U–U": 3.68}, "lowest_mixture_of_other_formulas": [{"formula": "UO2", "space_group": "Cmce", "share_of_atoms": 0.75, "formation_energy_eV_per_atom": -3.712, "structure_is_from": "our own calculations"}, {"formula": "I2", "share_of_atoms": 0.25}], "energy_above_that_mixture_meV_per_atom": -26}, "notes_on_the_results": {"notes": ["Through its 5 O and 2 I, U shares edges with 4 U, and corners with 2 U.", "The strongest bonds, judged by their lengths, form layers, and the shortest contact between those is I–I at 4.18 Å.", "In its magnetic order, a distortion shifts atoms by up to 0.05 Å, which is averaged out in the structure that is given. Before that averaging, U has 5 O at 2.06 to 2.27 Å.", "Its gap is called direct or indirect in the zone of the magnetic cell, which is twice as large as the crystal's primitive cell and folds its bands. r²SCAN puts the filled 5f levels of uranium too high and the empty ones too low, so the real gap may be much wider than r²SCAN's, as it was by 1.5 to 2 eV in our tests of three dioxides.", "Spin–orbit coupling changes the gap by at most a third, and on average narrows the direct gaps by under a third of the least one, so the bands are taken not to be inverted by it."]}, "run_times": {"relaxation_and_ground_state": ["The learned potential PET-OMat, first guess at the structure, which DFT may not use (8 atoms): 9 s on 4 vCPUs (Intel Xeon).", "r²SCAN+rVV10 single point, 4 runs (8 atoms, spin-polarised): from 50 s (100 k-points, light settings) to 91 s (140 k-points, light settings) on 4 vCPUs (Intel Xeon), summing to 4.4 min.", "r²SCAN+rVV10 single point, 4 runs (spin-polarised): from 13 s (8 atoms, 240 k-points, light settings) to 34 s (8 atoms, 240 k-points) on 16 vCPUs, summing to 94 s.", "r²SCAN+rVV10 relaxation, 7 runs (spin-polarised): from 35 s (8 atoms, 243 k-points, 2 steps) to 18 min (16 atoms, 240 k-points, 5 steps) on 16 vCPUs, summing to 49 min.", "r²SCAN+rVV10 single point, 2 runs (8 atoms, 100 k-points, light settings): 11 s and 17 s (spin-polarised) on 4 vCPUs (Intel Xeon).", "r²SCAN+rVV10 single point, 8 runs (spin-polarised, light settings): from 7 s (16 atoms, 50 k-points) to 57 s (32 atoms, 60 k-points) on 16 vCPUs, summing to 2.5 min.", "r²SCAN+rVV10 single point with band energies, 3 runs (16 atoms, spin-polarised): from 21 s (36 k-points, bands at 14 k-points) to 78 s (240 k-points, bands at 23 k-points) on 16 vCPUs, summing to 2.6 min.", "r²SCAN+rVV10+SOC single point with band energies, 2 runs (16 atoms, 36 k-points): 42 s (with a search for the band edges over many further k-points) and 69 s (bands at 14 k-points) on 16 vCPUs.", "Together these used 16 vCPU-hours."]}}